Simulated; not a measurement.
{"formula": "U20Si16C3", "space_group": "P6/mmm", "property": "a calculation that gave no result", "of": {"calculation": "a core-hole calculation", "settings": {"element": "Si"}}, "method": {"name": "a core-hole calculation in r²SCAN, for the crystal as relaxed in r²SCAN", "program": "VASP 6.6.1"}, "notes": ["The remaining notes are on the crystal's structure and ground state.", "A partly filled 5f shell has several states in r²SCAN, and a calculation can end in one that is up to 0.1 eV per atom above the lowest, with another gap and another ranking of the magnetic orders. In our tests, r²SCAN's volumes for metals with moments on uranium ran from 4% too small to 7% too large.", "DFT can miss strong correlation in the 5f bands of uranium, so the real states at the Fermi level may be quite different.", "r²SCAN can give a metal moments that are too large, or that the real one lacks, and can choose the wrong order."], "caution": "The crystal's structure or ground state is in some doubt; see the notes after the results.", "structure": {"cell": {"a": 10.484, "c": 8.202}, "sites": [["U", "1a", 0, 0, 0], ["U", "1b", 0, 0, 0.5], ["U", "6i", 0.5, 0, 0.2813], ["U", "6l", 0.2144, 0.4288, 0], ["U", "6m", 0.2095, 0.419, 0.5], ["Si", "4h", "1/3", "2/3", 0.2533], ["Si", "12n", 0.2246, 0, 0.2488], ["C", "3f", 0.5, 0, 0]], "relaxed_in": "r²SCAN", "starting_structure": "a calculated one from the Materials Project"}, "ground_state": {"method": "r²SCAN", "program": "our DFT code", "energy_above_hull_meV_per_atom": 3, "magnetic_order": "ferrimagnetic", "kind_of_order_is_decided_in_this_method": false}, "notes_on_the_results": {"notes": ["It was stopped before it finished.", "The remaining notes are on the crystal's structure and ground state.", "The ground state's moments on uranium are the spins alone, without the orbital moments that spin–orbit coupling brings. The real moments on uranium, and their order, may be quite different, and in many such metals they vanish.", "The magnetic order is undecided, since the lowest states are too close to rank with confidence.", "In its magnetic order, a distortion strains the crystal by up to 0.4% and shifts atoms by up to 0.09 Å, which is averaged out in the structure that is given."]}, "run_times": {"this_calculation": ["VASP, r²SCAN ground state with its core levels (39 atoms, 120 k-points, spin-polarised): 6.4 h on 16 vCPUs (Intel Xeon).", "VASP, r²SCAN ΔSCF core-level binding energy from a ground state and a core-hole run (78 atoms, 3×3×3 k-mesh, spin-polarised): 6.1 h on 16 vCPUs (AMD EPYC).", "VASP, r²SCAN ΔSCF core-level binding energy from a ground state and a core-hole run, unfinished (78 atoms, 3×3×3 k-mesh, spin-polarised): 16 h on 16 vCPUs (AMD EPYC).", "Together these used 457 vCPU-hours."]}}